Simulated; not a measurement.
{"formula": "Pt9Sn2Sb", "space_group": "P4/mmm", "property": "orbital make-up of the electronic states", "method": {"name": "r²SCAN, with Löwdin's projections of the states", "program": "our DFT code", "known_error": "In our tests on 61 crystals, our DFT code and VASP agreed within 0.05 eV on a centre and 1 point on a share nine times in ten, but another choice of orbitals often changes a share by 10 to 60% of itself, and typically moves a centre by 0.1 eV, or by 0.3 for an early metal's d and 0.7 for a metal's p."}, "notes": ["Our DFT code projects the states on free atoms' orbitals, made orthogonal by Löwdin's method, and our own script averages over energy, so counts and shares are approximate.", "A shell's centre is the mean energy of the middle 80% of its filled states, over all its element's atoms, and its marks are the means around their 10% and 90% points. Its count includes its share of the bonds, so a formally empty shell has one too.", "Energies are from the Fermi level, and states are counted down to −12 eV, or −17 for Sn 5s, Sn 5p, Sb 5s and Sb 5p. A shell may have gaps between its marks, so its centre is a mean and needn't be a level. Weight in a distant band can pull a mark far out, and the centre too.", "Densities of states are of both spins, and are converged to about 5%, except beside narrow peaks and in dips. Those at the Fermi level are averaged over about 0.1 eV, so beside a steep edge they take in its tail.", "The rest of the states lies in shells that aren't named, such as most elements' outer s, or in no orbital, as between the atoms. Most metals' empty p shells aren't projected on, so their neighbours' counts and shares take in part of that weight.", "These states are calculated without spin–orbit coupling, which would split Pt 5d, Sb 5p and Sn 5p."], "values": {"filled_shells": {"Pt 5d": {"electrons_per_atom": 9.1, "centre_eV": -3.74, "lower_mark_eV": -6.2, "upper_mark_eV": -1.5}, "Sn 5s": {"electrons_per_atom": 1.4, "centre_eV": -8.7, "lower_mark_eV": -11.0, "upper_mark_eV": -1.7}, "Sn 5p": {"electrons_per_atom": 2.5, "centre_eV": -5.73, "lower_mark_eV": -8.1, "upper_mark_eV": -2.7}, "Sb 5s": {"electrons_per_atom": 1.7, "centre_eV": -10.77, "lower_mark_eV": -12.9, "upper_mark_eV": -2.3}, "Sb 5p": {"electrons_per_atom": 3.0, "centre_eV": -6.28, "lower_mark_eV": -8.3, "upper_mark_eV": -2.6}}, "states_at_the_fermi_level_per_eV_per_atom": 0.28, "mean_states_per_eV_per_atom_in_ranges_from_the_fermi_level": {"−1.5 to 0 eV": 0.44, "−0.3 to 0 eV": 0.27, "0 to 0.3 eV": 0.44, "0 to 1.5 eV": 0.51}, "shares_at_the_fermi_level_percent": {"Pt 5d": 69, "Sb 5p": 13, "Sn 5p": 10, "Sb 5s": 1, "Sn 5s": 1, "the rest": 5}, "states_at_the_fermi_level_per_eV_per_atom_of_its_element": {"Pt 5d": 0.26, "Sn 5s": 0.011, "Sn 5p": 0.17, "Sb 5s": 0.042, "Sb 5p": 0.46}}, "structure": {"cell": {"a": 4.037, "c": 12.087}, "sites": [["Pt", "1a", 0, 0, 0], ["Pt", "2e", 0, 0.5, 0.5], ["Pt", "2g", 0, 0, 0.3329], ["Pt", "4i", 0, 0.5, 0.1674], ["Sn", "2h", 0.5, 0.5, 0.3355], ["Sb", "1c", 0.5, 0.5, 0]], "relaxed_in": "r²SCAN", "starting_structure": "a calculated one from the Alexandria database"}, "ground_state": {"method": "r²SCAN", "program": "our DFT code", "energy_above_hull_meV_per_atom": 51, "magnetic_order": "none"}, "notes_on_the_results": {"notes": ["Within 1.5 eV of the Fermi level the density of states, per eV and atom and averaged over about 0.1 eV, is highest (0.98) at +0.45 eV. It stays above half of that from +0.18 to +0.72 eV. Within 1.5 eV of the Fermi level it is lowest (0.24) at −0.10 eV."]}, "run_times": {"this_property": ["Our DFT code, r²SCAN single point with density of states (12 atoms, 243 k-points, 1,536-point k-mesh for the density of states): 21 s on 16 vCPUs (AMD EPYC)."]}}